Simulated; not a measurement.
{"material": "P6/mmm ThNi₂(10-10) on Pa-3 PdAs₂(111)", "family": "joints between two conductors", "design": {"substrate": "PdAs2", "film": "ThNi2", "fit": 1}, "method": "One abrupt interface between two stoichiometric slabs in vacuum, at 0 K, with the film strained to the substrate. Indices are on the axes of each space group's standard setting. Each crystal was relaxed beforehand in r²SCAN+rVV10 in VASP. The learned potential PET-MAD ranked its faces and endings, and with D3 chose the arrangement, and but for magnetic metals and some other magnets set the film's thinning and inner displacements and each slab's far face, which DFT holds as they are. r²SCAN+rVV10 in our DFT code (PAW, 480 eV, dipole correction) relaxed up to 6 Å on each side of the interface, and the same atoms of each slab alone, for up to three pairs of endings. The values are those of the pair with the highest work of separation less the cost of its two cuts, which is the potential's less what the bare slabs gain in DFT.", "check_against_measurements": {"summary": "The works were compared with published values for 30 pairs. The 6 pairs of solid elements, whose values rest on estimated surface energies, were 0.27 J/m² off (root mean square), but the 24 of a metal on a carbide, nitride or boride, mostly measured as liquid drops and then raised by 28% (the median by which the solid metals' calculated surface energies exceed their liquids' measured surface tensions), were 1.3 J/m² too high on average, and their differences hardly beat predicting none (1.15 against 1.26 J/m²). The work functions of 41 faces, nearly all of elements, were 0.31 eV off, and 0.11 eV too low on average. Works between other compounds, and the distance, are unchecked. About a fifth of the library was added after this comparison: most of its magnets, ordered alloys and semimetals, every crystal of over 24 atoms, and those with Pr, Nd or a noble gas.", "properties": {"work of separation": {"bar": "missed, with an error in a change of 1.18 J/m², against a bar of 0.45 and 1.44 for predicting no change", "least_change_taken_as_resolved": "1.45 J/m²"}, "contact potential": {"bar": "missed, with an error in a change of 0.41 eV, against a bar of 0.30 and 0.82 for predicting no change", "least_change_taken_as_resolved": "0.45 eV"}}}, "warnings": ["Nothing tests how far the two crystals would react in time, or whether this interface could be grown. Other faces, endings or oxygen contents can give very different values."], "caution": "Some of these results are doubtful; see the notes after them.", "substrate": {"formula": "PdAs2", "space_group": "Pa-3", "lattice_lengths_A": [6.01, 6.01, 6.01], "face": "(111)", "cells_in_the_ending": 1, "outer_planes_before_relaxing": "As₃, As₃ at 0.8 Å, As at 1.6 Å, Pd₄ at 2.1 Å", "on_the_relaxed_bare_face": "each element's outermost atom lies at a depth of 0.0 Å for As and 2.0 Å for Pd", "bare_work_function_eV": 4.97}, "film": {"formula": "ThNi2", "space_group": "P6/mmm", "lattice_lengths_A": [4.066, 4.066, 3.759], "face": "(10-10)", "cells_in_the_ending": 1, "outer_planes_before_relaxing": "Ni, Ni at 1.2 Å, Th at 2.3 Å", "on_the_relaxed_bare_face": "each element's outermost atom lies at a depth of 0.0 Å for Ni and 1.6 Å for Th", "note": "The lattice lengths are the unstrained crystal's, and the bare levels the strained film's.", "bare_work_function_eV": 4.65}, "fit": "4 cells of ThNi₂(10-10) on 1 of PdAs₂(111), with [1-216] along [10-1], in 62.6 Å² and 96 atoms; the film is strained by +4.5% and −2.1% in the plane and −2.9% along its normal", "values": {"work_of_separation_J_per_m2": 3.68, "shortest_distance_across_A": 2.27, "contact_potential_eV": -0.32}, "standard_errors": {"work_of_separation_J_per_m2": 0.05, "contact_potential_eV": 0.03, "shortest_distance_across_A": 0.01}, "definitions": {"work_of_separation_J_per_m2": "The energy to part the interface into two relaxed slabs, with the film still strained.", "shortest_distance_across_A": "The shortest distance between an atom of the substrate and one of the film.", "contact_potential_eV": "The film's work function less the substrate's, on the bare faces that join.", "standard_errors": "Rough allowances for tied endings, a field in a slab, charge in r²SCAN's bands or a semimetal's gap on the k-mesh. They aren't statistical, and leave out the method's own error."}, "search": ["the learned potential PET-MAD, with D3's dispersion, relaxed 72 placings of 9 pairs of endings, and has a work of separation of 3.89 J/m² for this one", "PdAs₂ ends, before relaxing and in one cell of its face, in As₃, As₃ at 0.8 Å, As at 1.6 Å, Pd₄ at 2.1 Å", "ThNi₂ ends, before relaxing and in one cell of its face, in Ni, Ni at 1.2 Å, Th at 2.3 Å"], "other_endings": ["in the same DFT with PdAs₂ ending in As₃, As at 0.8 Å, Pd₄ at 1.3 Å, As at 1.9 Å, which ranks 0.03 J/m² behind: contact potential −0.25 eV and work of separation 3.78 J/m², with a bare work function of 4.90 eV for PdAs₂ and Ni–As nearest across (its joined cell's furthest atom, of Ni, moved 1.79 Å; less sure, for a rearranged joined cell and a rearranged bare slab)", "in the same DFT with PdAs₂ ending in As, Pd₄ at 0.5 Å, As at 1.0 Å, As₃ at 1.9 Å, which ranks 0.12 J/m² behind: contact potential +0.11 eV and work of separation 3.56 J/m², with a bare work function of 4.54 eV for PdAs₂ and Ni–As nearest across (its joined cell's furthest atom, of Ni, moved 1.13 Å; less sure, for a rearranged bare slab)", "another pair of endings ties with the first, in this ranking or in the potential's alone, so its values could have come first"], "bonding": "shortest distance across 2.27 Å (Ni–As, the film's atom first); contacts within 1.17 times their covalent radii and 0.7 Å of both atoms' shortest: Ni–As 36.8 per nm² at 2.27–2.60 Å, Ni–Pd 4.8 per nm² at 2.64–2.91 Å, Th–As 1.6 per nm² at 3.00 Å", "structure": {"cell_A": [[8.499, 0.0, 0.0], [-4.25, 7.361, 0.0], [0.0, 0.0, 40.32]], "symbols": "As Pd Pd Pd Pd As As As As As As As As Pd Pd Pd Pd As As As As As As As As Pd Pd Pd Pd As As As As As As As As Pd Pd Pd Pd As As As As As As As Th Ni Ni Th Ni Ni Th Ni Ni Th Ni Ni Th Ni Ni Th Ni Ni Th Ni Ni Th Ni Ni Th Ni Ni Th Ni Ni Th Ni Ni Th Ni Ni Th Ni Ni Th Ni Ni Th Ni Ni Th Ni Ni", "substrate_atoms": 48, "positions_from_the_learned_potential_A": [[4.25, 7.36, 7.3], [-0.0, 4.9, 7.92], [4.24, 4.98, 7.88], [2.06, 1.18, 7.88], [6.44, 1.19, 7.88], [4.25, 2.45, 8.15], [1.04, 3.05, 9.04], [1.08, 6.73, 9.04], [-2.13, 4.93, 9.03], [-0.93, 1.91, 9.92], [3.06, 5.6, 9.92], [-2.13, 7.21, 9.92], [4.25, 2.46, 10.61], [0.0, 0.0, 11.28], [4.26, 0.0, 11.25], [6.37, 3.68, 11.25], [2.12, 3.67, 11.25], [-0.0, 4.91, 11.78], [5.24, 5.48, 12.59], [1.14, 1.8, 12.59], [6.37, 0.09, 12.59], [3.26, 4.34, 13.39], [3.11, 0.66, 13.39], [6.37, 2.37, 13.39], [0.0, 4.91, 14.2], [4.25, 2.45, 14.73], [0.0, 2.45, 14.73], [2.12, 6.13, 14.73], [-2.12, 6.13, 14.73], [0.01, 0.0, 15.29], [5.22, 0.56, 16.04], [5.39, 4.25, 16.08], [2.12, 2.51, 16.09], [-1.0, 6.75, 16.87], [-1.12, 3.12, 16.88], [2.13, 4.82, 16.86], [0.07, 0.02, 17.76], [0.01, 4.91, 18.15], [4.23, 4.94, 18.19], [2.23, 1.2, 18.23], [6.39, 1.22, 18.15], [4.28, 2.5, 18.63], [0.67, 3.43, 20.06], [1.14, 6.69, 19.5], [-2.45, 4.62, 20.15], [-0.85, 1.49, 20.32], [3.04, 5.46, 20.48], [2.76, 0.62, 20.71], [5.44, 4.11, 33.02], [-3.59, 6.87, 32.33], [3.84, 5.03, 31.04], [-2.0, 5.95, 29.84], [1.72, 1.36, 28.69], [-3.59, 6.88, 27.65], [5.44, 4.12, 26.48], [-3.58, 6.89, 25.33], [3.94, 4.99, 24.26], [-1.93, 6.06, 23.15], [1.08, 1.72, 21.87], [-3.58, 6.83, 20.37], [2.25, 5.95, 33.02], [5.97, 1.35, 32.33], [0.65, 6.87, 31.04], [7.56, 0.43, 29.84], [-1.47, 3.2, 28.69], [5.97, 1.36, 27.65], [2.25, 5.96, 26.48], [6.0, 1.35, 25.32], [0.67, 6.89, 24.1], [7.51, 0.27, 23.09], [-1.11, 3.33, 21.89], [5.46, 2.35, 20.63], [0.13, 2.27, 33.02], [-0.41, 5.03, 32.33], [-1.47, 3.19, 31.04], [1.19, 4.11, 29.84], [0.66, 6.88, 28.69], [-0.4, 5.04, 27.65], [0.13, 2.28, 26.48], [-0.36, 5.06, 25.31], [-1.38, 3.17, 24.26], [1.34, 4.35, 23.03], [4.87, 0.01, 21.69], [-0.45, 5.47, 20.72], [3.31, 0.43, 33.02], [2.78, 3.19, 32.33], [1.72, 1.35, 31.04], [4.38, 2.27, 29.84], [3.84, 5.04, 28.69], [2.78, 3.2, 27.65], [3.32, 0.44, 26.48], [2.74, 3.21, 25.33], [1.55, 1.46, 24.22], [4.27, 2.2, 23.21], [4.55, 4.56, 21.94], [2.92, 3.01, 20.45]], "relaxed_positions_A": [[4.25, 7.36, 7.3], [-0.0, 4.9, 7.92], [4.24, 4.98, 7.88], [2.06, 1.18, 7.88], [6.44, 1.19, 7.88], [4.25, 2.45, 8.15], [1.04, 3.05, 9.04], [1.08, 6.73, 9.04], [-2.13, 4.93, 9.03], [-0.93, 1.91, 9.92], [3.06, 5.6, 9.92], [-2.13, 7.21, 9.92], [4.25, 2.46, 10.61], [0.0, 0.0, 11.28], [4.26, 0.0, 11.25], [6.37, 3.68, 11.25], [2.12, 3.67, 11.25], [-0.0, 4.91, 11.78], [5.24, 5.48, 12.59], [1.14, 1.8, 12.59], [6.37, 0.09, 12.59], [3.26, 4.34, 13.39], [3.11, 0.66, 13.39], [6.37, 2.37, 13.39], [0.0, 4.91, 14.2], [4.25, 2.45, 14.73], [0.0, 2.45, 14.73], [2.12, 6.13, 14.73], [-2.12, 6.13, 14.73], [0.01, 0.01, 15.29], [5.21, 0.57, 16.06], [5.41, 4.24, 16.04], [2.13, 2.56, 16.08], [-1.02, 6.79, 16.89], [-1.13, 3.1, 16.86], [2.13, 4.86, 16.85], [0.05, 0.05, 17.75], [-0.02, 4.91, 18.13], [4.28, 4.95, 18.12], [2.2, 1.29, 18.24], [6.38, 1.19, 18.17], [4.31, 2.54, 18.67], [0.79, 3.14, 19.76], [1.13, 6.63, 19.58], [-2.37, 4.62, 20.29], [-0.85, 1.47, 20.4], [3.09, 5.36, 20.33], [2.71, 0.63, 20.79], [5.41, 4.05, 33.11], [-3.63, 6.81, 32.42], [3.81, 4.97, 31.12], [-2.03, 5.89, 29.92], [1.69, 1.3, 28.77], [-3.62, 6.82, 27.74], [5.41, 4.06, 26.56], [-3.64, 6.82, 25.41], [3.88, 4.94, 24.32], [-1.93, 6.02, 23.16], [1.05, 1.76, 21.96], [-3.6, 6.79, 20.53], [2.22, 5.89, 33.11], [5.93, 1.29, 32.42], [0.62, 6.81, 31.12], [7.53, 0.37, 29.92], [-1.5, 3.14, 28.77], [5.94, 1.3, 27.74], [2.22, 5.9, 26.56], [5.96, 1.27, 25.4], [0.67, 6.82, 24.16], [7.46, 0.19, 23.11], [-1.27, 3.24, 22.12], [5.46, 2.34, 20.67], [0.09, 2.21, 33.11], [-0.44, 4.97, 32.42], [-1.5, 3.13, 31.12], [1.16, 4.05, 29.92], [0.62, 6.82, 28.77], [-0.44, 4.98, 27.74], [0.1, 2.22, 26.56], [-0.38, 5.02, 25.38], [-1.41, 3.11, 24.44], [1.32, 4.27, 23.01], [4.72, -0.13, 21.71], [-0.19, 5.05, 20.76], [3.28, 0.37, 33.11], [2.75, 3.13, 32.42], [1.68, 1.29, 31.12], [4.34, 2.21, 29.92], [3.81, 4.98, 28.77], [2.75, 3.14, 27.74], [3.28, 0.38, 26.56], [2.69, 3.14, 25.4], [1.5, 1.36, 24.29], [4.25, 2.15, 23.25], [4.48, 4.56, 21.99], [2.94, 2.94, 20.52]], "largest_force_eV_per_A": 0.049}, "notes_on_the_results": {"warnings": ["The crystals have begun to react or mix, and the values include that. These atoms have lost at least half of their shortest bonds to their own crystal, and are bonded to the other: 1 As of PdAs₂ (from As to Ni).", "Alone, the slab of PdAs₂ has rearranged, moving an atom of As by 1.5 Å. Its bare levels are that slab's, and the work is measured against it.", "Alone, the slab of ThNi₂ has rearranged, moving an atom of Ni by 1.7 Å. Its bare levels are that slab's, and the work is measured against it."]}, "run_times": ["structure search with the learned potential PET-MAD and D3 (96 atoms): 314 s on 16 vCPUs (AMD EPYC).", "r²SCAN+rVV10 relaxation of a slab in our DFT code, 7 runs (48 to 96 atoms): 40 to 330 s each on 16 vCPUs (AMD EPYC, Intel Xeon).", "r²SCAN+rVV10 single point of a slab in our DFT code, 7 runs (48 to 96 atoms): 41 to 325 s each on 16 vCPUs (AMD EPYC)."]}